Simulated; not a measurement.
{"series": "The hops that limit the travel of guests with a vacancy of Si in 4H-SiC, at the charge +1", "what_changes": "the guest", "about": "These values are gathered from the members' own records, and the series may have further members that aren't given here. A pair of members is compared in the methods that have both. The methods disagree on it if two put it in opposite orders, each by more than any stated margin, and it's otherwise too close to tell if one is within that margin. Signs are counted likewise. A percentage is null where the mean size is within the margin. Agreement between methods doesn't show that they're right.", "quantities": [{"quantity": "the migration volume, in Å³", "methods_and_checks": ["Plane-wave PAW DFT, from supercells' stresses, with each method on its own lattice. This kind missed its check against measurements. The main methods missed five measured migration volumes, all small, by 93% of their mean size on average. Only one was in a host with a gap, germanium, where r²SCAN has the right sign but over twice the size. No saddle's anisotropy was checked. A migration volume can depend on the supercell's size, mostly in oxides and Ge. In r²SCAN a larger supercell changed 13 of 77 migration volumes by over 10% and 0.5 Å³, with a median of 19% among those. Ten of them were among the 32 in oxides, and two among the five in Ge."], "members": [{"member": "As on a site of Si paired with a vacancy of Si", "note": "The atom that moves most is Si. By the search, a change of spin on the way could lower the barrier.", "r²SCAN": 9.9, "HSE06": 10.4, "PBEsol": 9.5}, {"member": "Bi on a site of Si paired with a vacancy of Si", "note": "The atom that moves most is Si.", "r²SCAN": 11.6, "HSE06": 11.7, "PBEsol": 10.8}, {"member": "P on a site of Si paired with a vacancy of Si", "note": "The atom that moves most is P. By the search, a change of spin on the way could lower the barrier.", "r²SCAN": 12.5, "HSE06": 12.5, "PBEsol": 10.1}, {"member": "S on a site of Si paired with a vacancy of Si", "note": "The atom that moves most is Si.", "r²SCAN": 7.8, "HSE06": 8.0, "DD-r²SCAN": 8.0}, {"member": "Sb on a site of Si paired with a vacancy of Si", "note": "The atom that moves most is Si.", "r²SCAN": 11.3, "HSE06": 11.6, "PBEsol": 10.6}, {"member": "Se on a site of Si paired with a vacancy of Si", "note": "The atom that moves most is Si.", "r²SCAN": 10.1, "HSE06": 10.5, "DD-r²SCAN": 10.4}, {"member": "Te on a site of Si paired with a vacancy of Si", "note": "The atom that moves most is Si.", "r²SCAN": 11.6, "HSE06": 12.1, "DD-r²SCAN": 12.1}], "agreement": {"margin": 0.7, "all methods": {"on_each_member's_sign": {"agree": 7, "disagree": 0}, "on_each_pair's_order": {"agree": 13, "disagree": 0, "too_close_to_tell": 8}}, "HSE06 against r²SCAN": {"on_each_member's_sign": {"agree": 7, "disagree": 0}, "on_each_pair's_order": {"agree": 16, "disagree": 0, "too_close_to_tell": 5}, "mean_difference": 0.286, "mean_absolute_difference_as_percent_of_the_mean_size": 2.7, "mean_absolute_difference_in_changes_between_members_as_percent_of_their_mean_size": 13.2}, "PBEsol against r²SCAN": {"on_each_member's_sign": {"agree": 4, "disagree": 0}, "on_each_pair's_order": {"agree": 2, "disagree": 0, "too_close_to_tell": 4}, "mean_difference": -1.08, "mean_absolute_difference_as_percent_of_the_mean_size": 9.5, "mean_absolute_difference_in_changes_between_members_as_percent_of_their_mean_size": 75.3}, "DD-r²SCAN against r²SCAN": {"on_each_member's_sign": {"agree": 3, "disagree": 0}, "on_each_pair's_order": {"agree": 3, "disagree": 0}, "mean_difference": 0.333, "mean_absolute_difference_as_percent_of_the_mean_size": 3.4, "mean_absolute_difference_in_changes_between_members_as_percent_of_their_mean_size": 7.9}}}]}